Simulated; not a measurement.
{"formula": "LiTl4Ni4O12", "space_group": "P1", "property": "orbital make-up of the electronic states", "method": {"name": "r²SCAN+U (U = 2.4 eV on Ni), with Löwdin's projections of the states", "program": "our DFT code", "known_error": "In our tests on eleven compounds of Cr to Ni, VASP's U, which acts on other orbitals than our DFT code's, gave the d states 1 to 9 points more of the valence edge, in one made the lowest empty state another band's, and moved the d states' centre up by up to 0.4 eV and the anion's p down by up to 0.6 in the five where those were compared, while another choice of orbitals often changes a share by 10 to 60% of itself."}, "notes": ["Our DFT code projects the states on free atoms' orbitals, made orthogonal by Löwdin's method, and our own script averages over energy, so counts and shares are approximate.", "A shell's centre is the mean energy of the middle 80% of its filled states, over all its element's atoms, and its marks are the means around their 10% and 90% points. Its count includes its share of the bonds, so a formally empty shell has one too.", "What a shell has below the lowest energy that is counted, as in the 2s bands of N, O and F, is left out, so its count can be short.", "Energies are from the valence-band top, and states are counted down to −12 eV, or −17 for Tl 6s. A shell may have gaps between its marks, so its centre is a mean and needn't be a level. Weight in a distant band can pull a mark far out, and the centre too.", "The U lowers the filled states of the shell that it acts on and raises the empty ones, so these figures depend on its size.", "The shares of the highest filled and the lowest empty state are means over any states that are degenerate with them. Those within 0.3 eV can differ, since a flatter band nearby can outweigh that state.", "The rest of the states lies in shells that aren't named, such as most elements' outer s, or in no orbital, as between the atoms. Most metals' empty p shells aren't projected on, so their neighbours' counts and shares take in part of that weight.", "These states are calculated without spin–orbit coupling, which would split Tl 6p.", "The remaining notes are on the crystal's structure and ground state.", "In our tests on oxides of divalent Mn or Ni, the gap in r²SCAN with a U was mostly too narrow, by up to 1.8 eV.", "r²SCAN+U can choose the wrong magnetic order, or give one to a crystal that really has none."], "caution": "The crystal's structure or ground state is in some doubt; see the notes after the results.", "values": {"filled_shells": {"Tl 6s": {"electrons_per_atom": 0.8, "centre_eV": -5.61, "lower_mark_eV": -6.9, "upper_mark_eV": -2.9}, "Tl 6p": {"electrons_per_atom": 0.7, "centre_eV": -3.54, "lower_mark_eV": -5.9, "upper_mark_eV": -1.5}, "Ni 3d": {"electrons_per_atom": 8.1, "centre_eV": -3.5, "lower_mark_eV": -5.7, "upper_mark_eV": -1.4}, "O 2p": {"electrons_per_atom": 5.0, "centre_eV": -2.83, "lower_mark_eV": -5.9, "upper_mark_eV": -0.8}}, "shares_within_0.3_eV_of_the_valence_band_top_percent": {"O 2p": 74, "Ni 3d": 21, "Tl 6p": 1, "the rest": 4}, "shares_within_0.3_eV_of_the_conduction_band_bottom_percent": {"O 2p": 61, "Ni 3d": 32, "Tl 6p": 1, "Tl 6s": 1, "the rest": 6}, "shares_of_the_highest_filled_state_percent": {"O 2p": 75, "Ni 3d": 22, "the rest": 3}, "shares_of_the_lowest_empty_state_percent": {"O 2p": 57, "Ni 3d": 32, "Tl 6p": 2, "Tl 6s": 1, "the rest": 8}, "other_spins_edge_below_the_valence_band_top_eV": 0.56, "other_spins_edge_above_the_conduction_band_bottom_eV": 0.51, "top_and_bottom_have_opposite_spins": false}, "structure": {"cell": {"a": 5.285, "b": 5.483, "c": 7.829, "alpha": 87.92, "beta": 87.5, "gamma": 89.52}, "sites": [["Li", "1a", -0.0012, -0.0074, 0.0016], ["Tl", "1a", 0.1255, 0.0584, 0.6694], ["Tl", "1a", 0.179, 0.2027, 0.2258], ["Tl", "1a", 0.6113, 0.6759, 0.1749], ["Tl", "1a", 0.6559, 0.5581, 0.684], ["Ni", "1a", 0.1295, 0.5914, 0.9321], ["Ni", "1a", 0.1438, 0.6268, 0.443], ["Ni", "1a", 0.613, 0.1199, 0.9326], ["Ni", "1a", 0.6498, 0.1182, 0.4358], ["O", "1a", 0.0202, 0.5739, 0.1708], ["O", "1a", 0.2506, 0.6568, 0.6996], ["O", "1a", 0.3341, 0.9263, 0.009], ["O", "1a", 0.3371, 0.9167, 0.3922], ["O", "1a", 0.4199, 0.4162, 0.0009], ["O", "1a", 0.4419, 0.4353, 0.3829], ["O", "1a", 0.5262, 0.1629, 0.6925], ["O", "1a", 0.7533, 0.0686, 0.1743], ["O", "1a", 0.8324, 0.7841, 0.8794], ["O", "1a", 0.8565, 0.8218, 0.5033], ["O", "1a", 0.9241, 0.286, 0.8688], ["O", "1a", 0.9514, 0.3326, 0.4883]], "relaxed_in": "r²SCAN+U (U = 2.4 eV on Ni)", "starting_structure": "a calculated one from the Alexandria database"}, "ground_state": {"method": "r²SCAN+U", "program": "our DFT code", "energy_above_hull_meV_per_atom": 128, "magnetic_order": "ferromagnetic"}, "notes_on_the_results": {"notes": ["The remaining notes are on the crystal's structure and ground state.", "The electrons with a U may settle in several states, and this is the lowest that a search found in this cell."]}, "run_times": {"this_property": ["Our DFT code, r²SCAN+U single point with density of states (21 atoms, 144 k-points, 770-point k-mesh for the density of states, spin-polarised): 3.0 min on 16 vCPUs (AMD EPYC)."]}}